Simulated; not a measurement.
{"material": "amorphous Tb₀.₆P₀.₄O₁.₉ on Ge₇Sn", "family": "amorphous insulators on silicon, germanium and other cubic channels", "design": {"channel": "Ge7Sn", "host": "Tb", "guest": "P", "share": 0.4, "nitrogen": 0}, "what": "one cell of amorphous Tb₀.₆P₀.₄O₁.₉", "formula": "Tb22O68P14", "method": "Quenched from the melt with the learned potential PET-MAD, which also gave the vibrations, and relaxed with its cell in r²SCAN (our DFT code). The gap with vibrations is from one snapshot, so its difference from the gap at rest is noisy. A gap is at Γ. It passes over one filled level for every 20 anions, and up to as many empty ones that are spread over fewer than ten atoms. The optical permittivity is from r²SCAN in VASP.", "check_against_measurements": {"summary": "This method failed its check, against internal photoemission from one group on 12 channels and photoemission from seven groups on silicon. Between channels, a change in the insulator's conduction edge over the channel's valence edge was 0.68 eV off (root mean square), where 0.5 was allowed and predicting no change gives 0.70. A change of insulator was 0.69 eV off for electrons, against 0.64, and 0.87 for holes, against 0.92. Without silica, both were about twice as far off as predicting no change. Against internal photoemission, the conduction edges of insulators other than silica lay 0.5 eV too low on silicon, on average, and 0.5 eV too high on germanium. Barriers for holes were 0.7 eV too high on average, and Al₂O₃'s and HfO₂'s on silicon 0.9 to 2.3 eV too high. Nine of the alloy channels weren't compared, SiGe among them. The channel's gap, which the barrier for electrons subtracts, is unchecked, as are the density, the permittivity and the bonds.", "properties": {}}, "known_limit": "Where our DFT code holds a lanthanide's 4f shell in the core, it uses pslibrary's PAW files with an added f projector. That projector was set by agreement with VASP, so a repeat in VASP isn't wholly independent.", "caveats": ["The learned potential treated Tb as Y. DFT has Tb with its 4f shell in the core, so the edges leave out any 4f levels.", "By our own rule, a cell is partly crystallised if its cations' strongest Bragg peak is over half a perfect crystal's. Glassy ones have 0.15 to 0.4 of it, and some lie between.", "The hybrid's gaps of these glasses can miss those of real films by about 2 eV either way. Silica's is 9.9 eV against a measured 8.9 (Afanas'ev and Stesmans, 2000)."], "quench_ps": 13.8, "partly_crystallised": false, "density_g_cm3": 5.506, "optical_permittivity_zz": 2.981, "gap_ev": {"r2scan": 4.657, "hse06": 5.717, "dielectric_dependent_pbe0": 7.253, "dielectric_dependent_pbe0_with_vibrations": 7.03}, "cations": {"P": {"anions_around": 4.0, "median_bond_angstrom": 1.539}, "Tb": {"anions_around": 6.682, "median_bond_angstrom": 2.336}}, "largest_force_left_ev_angstrom": 0.043, "structure_from_learned_potential": {"lattice_angstrom": [[11.456, 0.0, 0.0], [0.0, 11.456, 0.0], [0.0, 0.0, 11.456]], "sites_fractional": [["P", 0.3831, 0.4415, 0.8067], ["P", 0.3395, 0.5566, 0.1849], ["O", 0.6812, 0.5486, 0.1572], ["O", 0.8678, 0.4517, 0.2567], ["O", 0.947, 0.384, 0.5928], ["O", 0.3987, 0.9943, 0.8218], ["O", 0.7013, 0.6987, 0.9552], ["Tb", 0.3301, 0.8868, 0.2054], ["O", 0.4486, 0.2123, 0.0765], ["Tb", 0.6084, 0.373, 0.0963], ["P", 0.6453, 0.5773, 0.4989], ["O", 0.2854, 0.8413, 0.4095], ["Tb", 0.1143, 0.4143, 0.6785], ["Tb", 0.745, 0.2533, 0.8463], ["P", 0.0697, 0.0851, 0.4403], ["P", 0.9673, 0.3771, 0.2075], ["O", 0.1583, 0.9081, 0.1369], ["O", 0.6064, 0.1426, 0.5142], ["O", 0.3175, 0.6982, 0.564], ["O", 0.7141, 0.4246, 0.9446], ["O", 0.7072, 0.9523, 0.6224], ["P", 0.0199, 0.5932, 0.8361], ["Tb", 0.1722, 0.3798, 0.0139], ["O", 0.3972, 0.7687, 0.84], ["Tb", 0.2379, 0.3404, 0.3855], ["O", 0.9385, 0.9972, 0.1458], ["O", 0.599, 0.5543, 0.6196], ["Tb", 0.7596, 0.7894, 0.5647], ["O", 0.9435, 0.7328, 0.1199], ["O", 0.9972, 0.4332, 0.0885], ["O", 0.0503, 0.6078, 0.7038], ["O", 0.6601, 0.972, 0.1116], ["O", 0.0534, 0.0334, 0.858], ["O", 0.6857, 0.192, 0.0171], ["Tb", 0.838, 0.5867, 0.0666], ["O", 0.7334, 0.7403, 0.7519], ["Tb", 0.2044, 0.6467, 0.4071], ["Tb", 0.2368, 0.7117, 0.7521], ["O", 0.6767, 0.2708, 0.2397], ["O", 0.7312, 0.802, 0.242], ["O", 0.9204, 0.2067, 0.9045], ["O", 0.0859, 0.6946, 0.8946], ["Tb", 0.7825, 0.0661, 0.4971], ["Tb", 0.785, 0.1297, 0.1627], ["O", 0.7615, 0.3984, 0.7054], ["O", 0.6132, 0.7029, 0.4549], ["O", 0.5974, 0.4984, 0.4014], ["Tb", 0.9429, 0.8389, 0.2875], ["O", 0.5291, 0.8674, 0.2544], ["O", 0.0758, 0.9769, 0.3592], ["O", 0.8624, 0.8872, 0.4527], ["O", 0.7015, 0.0102, 0.3134], ["O", 0.2498, 0.278, 0.167], ["Tb", 0.5551, 0.0569, 0.9641], ["O", 0.3245, 0.3713, 0.9014], ["P", 0.364, 0.2719, 0.6118], ["Tb", 0.5911, 0.2918, 0.4041], ["O", 0.3585, 0.6876, 0.2198], ["O", 0.3724, 0.1437, 0.643], ["O", 0.9491, 0.1399, 0.4315], ["Tb", 0.6795, 0.553, 0.8046], ["O", 0.2916, 0.5181, 0.7438], ["O", 0.0665, 0.3938, 0.2977], ["P", 0.6545, 0.9128, 0.2324], ["O", 0.4167, 0.3176, 0.5003], ["O", 0.0795, 0.4743, 0.8659], ["O", 0.2923, 0.5063, 0.3023], ["O", 0.2221, 0.8847, 0.8727], ["O", 0.2374, 0.8765, 0.6313], ["P", 0.3659, 0.2064, 0.181], ["Tb", 0.2064, 0.0463, 0.7252], ["Tb", 0.5803, 0.6566, 0.2587], ["O", 0.3991, 0.905, 0.0176], ["O", 0.3234, 0.0799, 0.2012], ["O", 0.4194, 0.2599, 0.2909], ["O", 0.1122, 0.1856, 0.0047], ["O", 0.4438, 0.8897, 0.5597], ["O", 0.7826, 0.5851, 0.5035], ["O", 0.46, 0.5059, 0.1621], ["O", 0.4918, 0.503, 0.8442], ["O", 0.2522, 0.5403, 0.0885], ["O", 0.9465, 0.2459, 0.1913], ["Tb", 0.0154, 0.8636, 0.0037], ["P", 0.3572, 0.8849, 0.8919], ["P", 0.8237, 0.328, 0.6081], ["Tb", 0.1039, 0.0893, 0.1857], ["O", 0.7682, 0.3359, 0.4879], ["O", 0.8921, 0.5856, 0.8666], ["O", 0.1436, 0.4892, 0.4958], ["O", 0.4229, 0.3447, 0.7124], ["O", 0.8499, 0.8558, 0.9017], ["O", 0.1078, 0.0658, 0.5656], ["P", 0.3284, 0.8329, 0.5376], ["P", 0.0435, 0.1637, 0.8891], ["O", 0.114, 0.2289, 0.7921], ["O", 0.2336, 0.2953, 0.5957], ["P", 0.7301, 0.8053, 0.8742], ["O", 0.5981, 0.1443, 0.8046], ["Tb", 0.5456, 0.0333, 0.6605], ["Tb", 0.9489, 0.5069, 0.4287], ["O", 0.6344, 0.8981, 0.8729], ["O", 0.1562, 0.169, 0.3752], ["O", 0.8296, 0.2029, 0.6544], ["O", 0.0249, 0.6756, 0.3756]]}, "structure_after_r2scan": {"lattice_angstrom": [[11.592, -0.058, -0.182], [-0.058, 11.313, -0.069], [-0.182, -0.069, 11.544]], "sites_fractional": [["P", 0.3841, 0.4451, 0.8091], ["P", 0.3428, 0.5518, 0.1837], ["O", 0.6799, 0.5494, 0.1585], ["O", 0.8712, 0.4471, 0.2439], ["O", 0.944, 0.3855, 0.5989], ["O", 0.4029, 0.9963, 0.8208], ["O", 0.7028, 0.7005, 0.9562], ["Tb", 0.3325, 0.8831, 0.2012], ["O", 0.4474, 0.2121, 0.0821], ["Tb", 0.6089, 0.3719, 0.0982], ["P", 0.6455, 0.5779, 0.4995], ["O", 0.2845, 0.8359, 0.4047], ["Tb", 0.1155, 0.4143, 0.679], ["Tb", 0.75, 0.2537, 0.8509], ["P", 0.0654, 0.0872, 0.438], ["P", 0.9751, 0.3784, 0.1999], ["O", 0.1597, 0.9046, 0.1363], ["O", 0.6051, 0.1396, 0.5168], ["O", 0.308, 0.695, 0.5625], ["O", 0.7183, 0.4276, 0.9481], ["O", 0.7104, 0.9504, 0.6242], ["P", 0.0182, 0.5963, 0.8351], ["Tb", 0.1724, 0.372, 0.0046], ["O", 0.3938, 0.7683, 0.8403], ["Tb", 0.241, 0.3424, 0.3865], ["O", 0.939, 0.9937, 0.1483], ["O", 0.5992, 0.5548, 0.6173], ["Tb", 0.7718, 0.7867, 0.5711], ["O", 0.9406, 0.731, 0.1207], ["O", 0.0042, 0.4345, 0.0837], ["O", 0.0462, 0.6103, 0.7038], ["O", 0.6603, 0.973, 0.1134], ["O", 0.0515, 0.0315, 0.8414], ["O", 0.6896, 0.1949, 0.0212], ["Tb", 0.8347, 0.5795, 0.065], ["O", 0.7298, 0.7423, 0.7554], ["Tb", 0.1899, 0.6452, 0.4047], ["Tb", 0.2306, 0.716, 0.7483], ["O", 0.6757, 0.2696, 0.244], ["O", 0.7294, 0.8027, 0.2428], ["O", 0.9263, 0.2042, 0.9048], ["O", 0.0848, 0.7003, 0.8936], ["Tb", 0.7824, 0.0677, 0.5005], ["Tb", 0.7889, 0.1322, 0.1689], ["O", 0.7601, 0.3983, 0.7066], ["O", 0.6201, 0.706, 0.4568], ["O", 0.5946, 0.4991, 0.4008], ["Tb", 0.9345, 0.839, 0.2898], ["O", 0.5315, 0.872, 0.255], ["O", 0.0728, 0.9752, 0.3605], ["O", 0.8643, 0.8905, 0.4578], ["O", 0.7062, 0.0131, 0.3143], ["O", 0.2505, 0.2783, 0.1663], ["Tb", 0.5545, 0.0595, 0.9653], ["O", 0.3273, 0.3707, 0.8993], ["P", 0.3669, 0.2738, 0.6136], ["Tb", 0.5881, 0.2893, 0.4057], ["O", 0.3739, 0.685, 0.2059], ["O", 0.3765, 0.1446, 0.6441], ["O", 0.9461, 0.1417, 0.4244], ["Tb", 0.6765, 0.5539, 0.8046], ["O", 0.2918, 0.5212, 0.7467], ["O", 0.0698, 0.3997, 0.2949], ["P", 0.6551, 0.9151, 0.2328], ["O", 0.4174, 0.3187, 0.5036], ["O", 0.0788, 0.4774, 0.8643], ["O", 0.2915, 0.5142, 0.3017], ["O", 0.2253, 0.8915, 0.8642], ["O", 0.2355, 0.8797, 0.6224], ["P", 0.3649, 0.2066, 0.1827], ["Tb", 0.2093, 0.0494, 0.7216], ["Tb", 0.5786, 0.6566, 0.26], ["O", 0.3978, 0.9097, 0.0157], ["O", 0.3227, 0.0789, 0.2017], ["O", 0.4173, 0.2594, 0.295], ["O", 0.1164, 0.1711, 0.0027], ["O", 0.4405, 0.8844, 0.5599], ["O", 0.7812, 0.5792, 0.5059], ["O", 0.4579, 0.4908, 0.1691], ["O", 0.4917, 0.5087, 0.8498], ["O", 0.2549, 0.5333, 0.0866], ["O", 0.9557, 0.2451, 0.1834], ["Tb", 0.0109, 0.8606, 0.0081], ["P", 0.3581, 0.8879, 0.889], ["P", 0.8228, 0.3277, 0.6126], ["Tb", 0.1064, 0.0871, 0.1866], ["O", 0.7682, 0.3312, 0.4908], ["O", 0.8927, 0.5882, 0.8643], ["O", 0.1383, 0.4869, 0.4962], ["O", 0.4257, 0.3503, 0.7142], ["O", 0.8449, 0.8642, 0.9045], ["O", 0.1025, 0.072, 0.5641], ["P", 0.3247, 0.8299, 0.534], ["P", 0.0456, 0.1586, 0.8858], ["O", 0.1163, 0.2355, 0.7998], ["O", 0.2375, 0.2964, 0.5977], ["P", 0.7276, 0.8082, 0.8766], ["O", 0.6005, 0.1461, 0.8072], ["Tb", 0.5486, 0.0292, 0.6616], ["Tb", 0.941, 0.4971, 0.427], ["O", 0.6311, 0.8992, 0.8741], ["O", 0.1521, 0.1712, 0.3755], ["O", 0.8313, 0.2019, 0.6585], ["O", 0.0095, 0.6712, 0.3788]]}, "run_times": ["r²SCAN and HSE06 on the channel's crystal in our DFT code (8 atoms): 55 s on 16 vCPUs (Intel Xeon).", "melt, quench and vibrations of the glass with PET-MAD, 6 runs (104 atoms): 1,727 to 1,852 s each on 4 vCPUs (AMD EPYC).", "r²SCAN relaxation of the glass in our DFT code, 6 runs (104 atoms): 229 to 888 s each on 16 vCPUs (AMD EPYC, Intel Xeon).", "levels of the glass in our DFT code, once with HSE06 and twice with dielectric-dependent PBE0, 6 runs (104 atoms): 313 to 579 s each on 16 vCPUs (Intel Xeon).", "melt and quench of the insulator on the channel with PET-MAD, 10 runs (237 atoms): 518 to 1,222 s each on 16 vCPUs (AMD EPYC, Intel Xeon).", "r²SCAN relaxation of the stack in our DFT code, 10 runs (237 atoms): 330 to 985 s each on 16 vCPUs (AMD EPYC, Intel Xeon)."]}